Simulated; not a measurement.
{"material": "amorphous MgSiO₃ on GaAs", "family": "amorphous insulators on silicon, germanium and other cubic channels", "design": {"channel": "GaAs", "host": "Si", "guest": "Mg", "share": 0.5, "nitrogen": 0}, "what": "one cell of amorphous MgSiO₃", "formula": "Mg24O72Si24", "method": "Quenched from the melt with the learned potential PET-MAD, which also gave the vibrations, and relaxed with its cell in r²SCAN (our DFT code). The gap with vibrations is from one snapshot, so its difference from the gap at rest is noisy. A gap is at Γ. It passes over one filled level for every 20 anions, and up to as many empty ones that are spread over fewer than ten atoms. The optical permittivity is from r²SCAN in VASP.", "check_against_measurements": {"summary": "This method failed its check, against internal photoemission from one group on 12 channels and photoemission from seven groups on silicon. Between channels, a change in the insulator's conduction edge over the channel's valence edge was 0.68 eV off (root mean square), where 0.5 was allowed and predicting no change gives 0.70. A change of insulator was 0.69 eV off for electrons, against 0.64, and 0.87 for holes, against 0.92. Without silica, both were about twice as far off as predicting no change. Against internal photoemission, the conduction edges of insulators other than silica lay 0.5 eV too low on silicon, on average, and 0.5 eV too high on germanium. Barriers for holes were 0.7 eV too high on average, and Al₂O₃'s and HfO₂'s on silicon 0.9 to 2.3 eV too high. Nine of the alloy channels weren't compared, SiGe among them. The channel's gap, which the barrier for electrons subtracts, is unchecked, as are the density, the permittivity and the bonds.", "properties": {}}, "caveats": ["By our own rule, a cell is partly crystallised if its cations' strongest Bragg peak is over half a perfect crystal's. Glassy ones have 0.15 to 0.4 of it, and some lie between.", "The hybrid's gaps of these glasses can miss those of real films by about 2 eV either way. Silica's is 9.9 eV against a measured 8.9 (Afanas'ev and Stesmans, 2000)."], "quench_ps": 14.1, "partly_crystallised": false, "density_g_cm3": 2.68, "optical_permittivity_zz": 2.46, "gap_ev": {"r2scan": 4.745, "hse06": 5.847, "dielectric_dependent_pbe0": 8.181, "dielectric_dependent_pbe0_with_vibrations": 7.936}, "cations": {"Mg": {"anions_around": 4.625, "median_bond_angstrom": 2.004}, "Si": {"anions_around": 4.0, "median_bond_angstrom": 1.628}}, "largest_force_left_ev_angstrom": 0.036, "structure_from_learned_potential": {"lattice_angstrom": [[11.413, 0.0, 0.0], [0.0, 11.413, 0.0], [0.0, 0.0, 11.413]], "sites_fractional": [["O", 0.6666, 0.705, 0.8612], ["O", 0.7689, 0.9261, 0.2006], ["O", 0.1639, 0.7729, 0.9506], ["O", 0.7525, 0.3223, 0.9954], ["Mg", 0.6744, 0.3217, 0.289], ["O", 0.337, 0.4184, 0.8334], ["Mg", 0.9196, 0.4963, 0.7116], ["O", 0.9594, 0.3389, 0.6657], ["Mg", 0.4556, 0.075, 0.9713], ["O", 0.3454, 0.2118, 0.9153], ["O", 0.4664, 0.667, 0.3129], ["O", 0.6518, 0.8361, 0.3819], ["Si", 0.4542, 0.4667, 0.7662], ["O", 0.288, 0.9551, 0.6274], ["Mg", 0.807, 0.0884, 0.2174], ["O", 0.5152, 0.2502, 0.3251], ["Mg", 0.5915, 0.6043, 0.9782], ["Mg", 0.4794, 0.8235, 0.4169], ["Mg", 0.5501, 0.0923, 0.3869], ["Mg", 0.1212, 0.244, 0.233], ["Si", 0.9332, 0.4363, 0.3344], ["O", 0.826, 0.4079, 0.2495], ["Si", 0.744, 0.1127, 0.5111], ["Si", 0.134, 0.6091, 0.2791], ["O", 0.0183, 0.8747, 0.8005], ["Mg", 0.8627, 0.9679, 0.7236], ["Si", 0.6953, 0.1991, 0.0274], ["O", 0.0702, 0.9802, 0.0077], ["Mg", 0.5252, 0.2981, 0.5223], ["O", 0.8196, 0.462, 0.8397], ["O", 0.7406, 0.2436, 0.7408], ["Si", 0.4197, 0.2549, 0.2185], ["O", 0.3802, 0.834, 0.1814], ["O", 0.8169, 0.8566, 0.9834], ["O", 0.4339, 0.5931, 0.7089], ["O", 0.6765, 0.3665, 0.4654], ["Si", 0.874, 0.226, 0.6933], ["Mg", 0.6799, 0.4008, 0.7599], ["O", 0.7274, 0.1116, 0.3713], ["O", 0.9578, 0.416, 0.0218], ["O", 0.6061, 0.4886, 0.2489], ["O", 0.8599, 0.796, 0.6513], ["Si", 0.121, 0.9002, 0.9014], ["Si", 0.7225, 0.9584, 0.9565], ["O", 0.1769, 0.9253, 0.4151], ["O", 0.3803, 0.2002, 0.5299], ["O", 0.2443, 0.5227, 0.3152], ["O", 0.774, 0.9921, 0.5745], ["O", 0.6828, 0.2009, 0.1662], ["O", 0.1404, 0.5414, 0.9585], ["O", 0.5831, 0.9413, 0.9844], ["Mg", 0.4695, 0.3263, 0.9643], ["Si", 0.988, 0.758, 0.711], ["O", 0.6106, 0.1443, 0.5582], ["O", 0.1254, 0.723, 0.359], ["O", 0.5814, 0.7716, 0.6469], ["O", 0.2987, 0.2999, 0.3007], ["O", 0.7588, 0.5518, 0.0335], ["O", 0.2361, 0.2571, 0.7065], ["Si", 0.7027, 0.8128, 0.2507], ["Si", 0.1059, 0.6654, 0.0214], ["Mg", 0.2176, 0.8119, 0.5463], ["Si", 0.3053, 0.4159, 0.3879], ["O", 0.7118, 0.9726, 0.8104], ["Si", 0.5387, 0.5488, 0.3549], ["O", 0.9767, 0.119, 0.1828], ["Mg", 0.7573, 0.5587, 0.2025], ["O", 0.2444, 0.389, 0.5123], ["O", 0.0954, 0.7345, 0.6284], ["O", 0.4392, 0.62, 0.0799], ["O", 0.7492, 0.5239, 0.6389], ["O", 0.3973, 0.8085, 0.7684], ["O", 0.02, 0.3276, 0.3588], ["O", 0.7765, 0.0836, 0.0044], ["Si", 0.0729, 0.0222, 0.1459], ["O", 0.8047, 0.7133, 0.2453], ["Mg", 0.6161, 0.1112, 0.742], ["Mg", 0.5722, 0.8543, 0.8232], ["Mg", 0.3415, 0.9904, 0.2282], ["Si", 0.3439, 0.9456, 0.7543], ["O", 0.8715, 0.4941, 0.4537], ["O", 0.9712, 0.6892, 0.0461], ["O", 0.4396, 0.4598, 0.4148], ["Mg", 0.7217, 0.6888, 0.7002], ["Si", 0.7345, 0.4887, 0.5012], ["O", 0.1787, 0.642, 0.1469], ["Mg", 0.0122, 0.257, 0.5127], ["O", 0.46, 0.0206, 0.7906], ["Mg", 0.309, 0.4981, 0.1213], ["O", 0.4251, 0.3631, 0.1247], ["O", 0.4183, 0.1296, 0.1519], ["O", 0.9434, 0.6488, 0.7906], ["Mg", 0.8002, 0.8517, 0.488], ["Si", 0.0684, 0.8589, 0.3551], ["O", 0.3785, 0.7451, 0.5381], ["Mg", 0.8989, 0.8204, 0.1358], ["O", 0.1651, 0.3782, 0.1194], ["O", 0.1931, 0.0774, 0.1939], ["Si", 0.826, 0.4381, 0.9758], ["O", 0.5483, 0.4651, 0.8776], ["O", 0.8522, 0.2003, 0.5451], ["Si", 0.0969, 0.4102, 0.0008], ["O", 0.4211, 0.9845, 0.3839], ["Si", 0.2609, 0.2928, 0.8393], ["O", 0.1342, 0.3223, 0.8963], ["O", 0.012, 0.5411, 0.2776], ["O", 0.0487, 0.8922, 0.2118], ["Mg", 0.2862, 0.0444, 0.4815], ["O", 0.5794, 0.1944, 0.9445], ["Si", 0.2571, 0.2541, 0.5679], ["Mg", 0.8323, 0.6916, 0.9309], ["O", 0.5177, 0.378, 0.6772], ["O", 0.2404, 0.9614, 0.8532], ["O", 0.1587, 0.1733, 0.5075], ["Si", 0.4634, 0.7247, 0.1736], ["O", 0.9447, 0.867, 0.4122], ["O", 0.639, 0.5876, 0.4512], ["O", 0.6034, 0.7563, 0.1589], ["O", 0.9379, 0.1158, 0.7455], ["Si", 0.4483, 0.7256, 0.6589]]}, "structure_after_r2scan": {"lattice_angstrom": [[10.902, 0.294, 0.158], [0.294, 11.634, -0.031], [0.158, -0.031, 11.782]], "sites_fractional": [["O", 0.6713, 0.7037, 0.8595], ["O", 0.7632, 0.9164, 0.2064], ["O", 0.1925, 0.7498, 0.9552], ["O", 0.7854, 0.3099, 0.9961], ["Mg", 0.6706, 0.3312, 0.2796], ["O", 0.3109, 0.4585, 0.7603], ["Mg", 0.9751, 0.4573, 0.764], ["O", 0.9564, 0.324, 0.6602], ["Mg", 0.4612, 0.0893, 0.9673], ["O", 0.3429, 0.2682, 0.887], ["O", 0.4461, 0.6639, 0.3159], ["O", 0.6416, 0.8289, 0.387], ["Si", 0.454, 0.4903, 0.7544], ["O", 0.2805, 0.9649, 0.6377], ["Mg", 0.7922, 0.0742, 0.2343], ["O", 0.5129, 0.2531, 0.3049], ["Mg", 0.5775, 0.612, 0.9649], ["Mg", 0.4588, 0.8417, 0.3935], ["Mg", 0.5137, 0.1252, 0.4163], ["Mg", 0.0975, 0.2201, 0.2157], ["Si", 0.9296, 0.4362, 0.3097], ["O", 0.8174, 0.4216, 0.2295], ["Si", 0.7369, 0.1079, 0.515], ["Si", 0.1275, 0.6106, 0.2809], ["O", 0.0281, 0.8518, 0.8248], ["Mg", 0.8731, 0.9567, 0.7247], ["Si", 0.7105, 0.2001, 0.0336], ["O", 0.0783, 0.9423, 0.0331], ["Mg", 0.5287, 0.324, 0.5346], ["O", 0.8088, 0.455, 0.8344], ["O", 0.7512, 0.2242, 0.7387], ["Si", 0.4138, 0.2628, 0.2056], ["O", 0.4032, 0.8483, 0.2149], ["O", 0.8142, 0.8492, 0.9911], ["O", 0.4665, 0.6132, 0.6942], ["O", 0.6828, 0.3685, 0.4572], ["Si", 0.8888, 0.2025, 0.6831], ["Mg", 0.7096, 0.3875, 0.7228], ["O", 0.711, 0.0951, 0.3834], ["O", 0.9582, 0.4562, 0.9997], ["O", 0.588, 0.4899, 0.2485], ["O", 0.8765, 0.7915, 0.6723], ["Si", 0.1345, 0.8769, 0.9176], ["Si", 0.7248, 0.9584, 0.9616], ["O", 0.1514, 0.9011, 0.4432], ["O", 0.385, 0.2325, 0.5119], ["O", 0.2473, 0.5217, 0.3029], ["O", 0.7498, 0.996, 0.5968], ["O", 0.7003, 0.2056, 0.1685], ["O", 0.1797, 0.5254, 0.0126], ["O", 0.5772, 0.9466, 0.9854], ["Mg", 0.4725, 0.3409, 0.9616], ["Si", 0.0037, 0.7418, 0.7315], ["O", 0.6044, 0.1647, 0.5652], ["O", 0.0948, 0.7047, 0.3757], ["O", 0.626, 0.7705, 0.6327], ["O", 0.288, 0.3029, 0.2894], ["O", 0.7378, 0.5474, 0.0271], ["O", 0.2262, 0.2682, 0.6874], ["Si", 0.7127, 0.8049, 0.2669], ["Si", 0.1246, 0.6605, 0.0375], ["Mg", 0.2249, 0.8115, 0.57], ["Si", 0.2945, 0.4113, 0.3791], ["O", 0.7204, 0.9692, 0.8201], ["Si", 0.5239, 0.548, 0.3585], ["O", 0.9652, 0.0956, 0.1884], ["Mg", 0.7363, 0.5725, 0.1925], ["O", 0.2098, 0.3909, 0.4921], ["O", 0.1231, 0.7185, 0.6558], ["O", 0.4391, 0.6424, 0.0842], ["O", 0.7542, 0.5192, 0.6229], ["O", 0.4279, 0.8257, 0.7523], ["O", 0.006, 0.3171, 0.3353], ["O", 0.7817, 0.076, 0.007], ["Si", 0.0707, 0.9961, 0.165], ["O", 0.8231, 0.7062, 0.2496], ["Mg", 0.6268, 0.0984, 0.7284], ["Mg", 0.5873, 0.8542, 0.8298], ["Mg", 0.3583, 0.0091, 0.2275], ["Si", 0.3478, 0.9545, 0.756], ["O", 0.8761, 0.4922, 0.4319], ["O", 0.9813, 0.6869, 0.0425], ["O", 0.4284, 0.4573, 0.4208], ["Mg", 0.7514, 0.6659, 0.7108], ["Si", 0.7377, 0.4904, 0.4905], ["O", 0.1823, 0.669, 0.1653], ["Mg", 0.9986, 0.2745, 0.4935], ["O", 0.4558, 0.0381, 0.7926], ["Mg", 0.3274, 0.5203, 0.127], ["O", 0.4198, 0.3716, 0.1184], ["O", 0.4078, 0.1426, 0.1355], ["O", 0.9521, 0.63, 0.7985], ["Mg", 0.758, 0.8429, 0.5213], ["Si", 0.0409, 0.842, 0.3792], ["O", 0.4006, 0.7672, 0.5355], ["Mg", 0.9024, 0.8153, 0.1349], ["O", 0.1338, 0.3137, 0.0864], ["O", 0.1898, 0.0567, 0.2063], ["Si", 0.8169, 0.4384, 0.969], ["O", 0.5053, 0.4866, 0.8836], ["O", 0.8599, 0.18, 0.54], ["Si", 0.0983, 0.4067, 0.9975], ["O", 0.3998, 0.0067, 0.3901], ["Si", 0.2571, 0.3359, 0.8011], ["O", 0.1199, 0.3766, 0.8594], ["O", 0.0203, 0.5281, 0.2527], ["O", 0.0388, 0.8789, 0.239], ["Mg", 0.2471, 0.0312, 0.4843], ["O", 0.5851, 0.2071, 0.9616], ["Si", 0.2471, 0.2631, 0.552], ["Mg", 0.8364, 0.6889, 0.9375], ["O", 0.5356, 0.3935, 0.6836], ["O", 0.248, 0.9469, 0.864], ["O", 0.152, 0.1771, 0.5003], ["Si", 0.4692, 0.7265, 0.188], ["O", 0.9082, 0.8595, 0.4323], ["O", 0.6298, 0.5845, 0.445], ["O", 0.6178, 0.7362, 0.1787], ["O", 0.9618, 0.0936, 0.7291], ["Si", 0.4832, 0.7407, 0.6439]]}, "run_times": ["r²SCAN and HSE06 on the channel's crystal in our DFT code (8 atoms): 46 s on 16 vCPUs (Intel Xeon).", "melt, quench and vibrations of the glass with PET-MAD, 6 runs (120 atoms): 3,242 to 4,259 s each on 4 vCPUs (AMD EPYC).", "r²SCAN relaxation of the glass in our DFT code, 6 runs (120 atoms): 161 to 710 s each on 16 vCPUs (Intel Xeon).", "levels of the glass in our DFT code, once with HSE06 and twice with dielectric-dependent PBE0, 6 runs (120 atoms): 285 to 844 s each on 16 vCPUs (AMD EPYC, Intel Xeon).", "melt and quench of the insulator on the channel with PET-MAD, 10 runs (255 atoms): 648 to 1,406 s each on 16 vCPUs (AMD EPYC, Intel Xeon).", "r²SCAN relaxation of the stack in our DFT code, 10 runs (255 atoms): 219 to 550 s each on 16 vCPUs (AMD EPYC, Intel Xeon)."]}